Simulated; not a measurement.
{"material": "Ce(111) on TiN(001) (rock salt structure)", "family": "metal films on conducting carbides and nitrides", "design": {"metal": "Ce(111)", "substrate": "TiN(001)"}, "method": "The DFT code. r²SCAN+rVV10 with PAW at 450 eV, with spin where the film is Fe, Co, Ni or Cr. A film of four planes (six for Ga, Sb and Bi) is strained to share a cell with the ceramic's slab, usually of up to 140 atoms. PET-MAD picks the best of 16 placings, and DFT relaxes the ceramic's upper half and the film's two nearest planes, with the rest of the film rigid. Each material's crystal and surface energy were calculated once beforehand, and aren't among a design's timed runs.", "check_against_measurements": {"summary": "The work of adhesion was compared with published wetting, mostly read at second hand (Samsonov 1980, Xiao 1996, Nicholas 1998, Frage 2002, and others). Nearly all is of liquid drops, whose works were divided by 0.78, the median ratio of the liquids' measured tensions to the calculated surface energies. Only six pairs on these crystals were scored, too few for a verdict. Changes between Ag, Cu, Co and Ni on TiN were 0.89 J/m² off, against 1.68 for predicting none. The one change of substrate was 2.7 J/m² off, against a single doubtful angle for Co on ZrN, so the least change is supported only for a change of metal. On TiN and TiC, Ag, Cu, Co and Sn came out 0.5 to 1.2 J/m² too high. Pairs that reacted in the laboratory or were disputed were left out, though some are allowed here, such as Co on TiC. The angle was not scored, and the height is unchecked. Those six are all on the rock salt structure. Two that were found later, Cu on Mo₂C and Ag on Ti₂SnC, were missed by 0.1 and 0.2 J/m². The second was calculated to wet fully, so its value is just twice silver's surface energy. The other structures are unchecked, as are films of Sb, Bi and compounds.", "properties": {"work of adhesion": {"bar": "missed, with an error in a change of 1.30 J/m² where at most 0.45 was allowed, on 4 independent changes where 8 were needed", "least_change_taken_as_resolved": "1.5 J/m²"}}}, "no_result": "A structure did not settle.", "run_times": ["search of a film's placings with PET-MAD (116 atoms): 88 s on 16 vCPUs (AMD EPYC).", "r²SCAN+rVV10 relaxation of a slab, 10 runs (36 to 116 atoms): 990 to 5,787 s each on 16 vCPUs (AMD EPYC, Intel Xeon).", "r²SCAN+rVV10 relaxation of a slab (80 atoms): 79 s on 16 vCPUs (AMD EPYC)."]}